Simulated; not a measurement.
{"formula": "Lu4Zr3O12", "space_group": "P-1", "property": "relaxed structure and formation energy", "method": {"name": "r²SCAN", "program": "dft", "known_error": "On oxides and halides in our tests, it missed measured formation enthalpies by 0.07 eV per atom and volumes by 1% on average. Its competing phases and elements may have used any of our builds. Put on one zero, their energies agreed within 0.13 meV per atom in nine of ten, but about one magnetic run in fifty ended in another state."}, "notes": ["A learned potential took the relaxation's first steps, and DFT finished it. No distortion of lower symmetry was looked for, except any that an order of spins or orbitals brings, so the crystal may be unstable against one.", "The hull is built from a list of measured and predicted phases of these elements, in the same method. Most of those were relaxed by a learned potential and then loosely by DFT, which in a few left the potential's cell as it was.", "In our tests the cohesive energies of 22 transition metals missed by 0.4 eV per atom on average, and a compound carries its elements' errors in proportion.", "A label such as Lu1 counts that element's sites, in the structure's order.", "The formation energy is relative to hcp Lu (ferromagnetic in r²SCAN, unlike the real metal; the moments lower that metal by about 25 meV per Lu atom), ω-Zr (lower in r²SCAN than its usual form) and O₂ molecules.", "The relaxed crystal is itself among the listed phases, one from the Materials Project.", "The gap in r²SCAN is typically 20 to 30% too narrow, by our tests."], "values": {"formation_energy_eV_per_atom": -3.82, "energy_above_hull_meV_per_atom": 0, "cohesive_energy_eV_per_atom": 7.42, "band_gap_eV": 4.57, "gap_is_direct": false, "least_direct_gap_eV": 4.61, "density_g_per_cm3": 8.04, "volume_Å3_per_atom": 12.67, "magnetic_order": "none", "dimensions_of_bonding": 3, "is_polar": false, "nearest_neighbours_Å": {"Zr–O": 2.06, "Lu–O": 2.15}, "neighbours": {"Lu1, Lu2, Lu3 and Lu4": "7 O at 2.15 to 2.61 Å", "Zr1 and Zr2": "7 O (6 at 2.06 to 2.21 and 1 at 2.52 to 2.79 Å)", "Zr3": "6 O at 2.07 to 2.13 Å [ZrO₆ octahedron, angles 78 to 101°]", "O1 and O8": "2 Zr at 2.11 to 2.21 Å and 2 Lu at 2.17 to 2.35 Å", "O2, O3 and O10": "1 Zr at 2.06 to 2.08 Å and 3 Lu at 2.21 to 2.46 Å", "O4 and O7": "3 Lu at 2.15 to 2.24 Å and 1 Zr at 2.18 to 2.20 Å", "O5": "2 Zr at 2.07 and 2.52 Å and 2 Lu at 2.19 and 2.21 Å", "O6, O9 and O11": "2 Zr at 2.10 to 2.14 Å and 2 Lu (1 at 2.24 to 2.27 and 1 at 2.57 to 2.61 Å)", "O12": "3 Zr (1 at 2.09, 1 at 2.12 and 1 at 2.79 Å) and 1 Lu at 2.24 Å"}, "shortest_distances_of_other_pairs_Å": {"Zr–Zr": 3.44, "Lu–Zr": 3.44, "Lu–Lu": 3.46}, "lowest_mixture_of_other_formulas": [{"formula": "Lu2O3", "space_group": "Ia-3", "share_of_atoms": 0.526, "formation_energy_eV_per_atom": -3.86, "structure_is_from": "the Materials Project"}, {"formula": "ZrO2", "space_group": "P2_1/c", "share_of_atoms": 0.474, "formation_energy_eV_per_atom": -3.742, "structure_is_from": "the Materials Project"}], "energy_above_that_mixture_meV_per_atom": -16}, "structure": {"cell": {"a": 6.292, "b": 6.35, "c": 12.623, "alpha": 99.37, "beta": 99.32, "gamma": 99.41}, "sites": [["Lu", "2i", 0.1103, 0.1357, 0.403], ["Lu", "2i", 0.1888, 0.3908, 0.6817], ["Lu", "2i", 0.2001, 0.389, 0.1814], ["Lu", "2i", 0.3588, 0.6901, 0.9466], ["Zr", "2i", 0.1087, 0.1436, 0.9059], ["Zr", "2i", 0.3545, 0.6778, 0.4462], ["Zr", "2i", 0.4931, 0.9944, 0.7481], ["O", "2i", 0.0695, 0.8297, 0.9623], ["O", "2i", 0.0717, 0.4174, 0.8415], ["O", "2i", 0.0868, 0.8198, 0.4624], ["O", "2i", 0.0883, 0.4303, 0.3417], ["O", "2i", 0.179, 0.058, 0.7141], ["O", "2i", 0.1817, 0.0413, 0.2044], ["O", "2i", 0.3154, 0.4108, 0.0318], ["O", "2i", 0.3257, 0.425, 0.5353], ["O", "2i", 0.4214, 0.6909, 0.2897], ["O", "2i", 0.4245, 0.6806, 0.7787], ["O", "2i", 0.4281, 0.0808, 0.9075], ["O", "2i", 0.4613, 0.1023, 0.4114]], "relaxed_in": "r²SCAN", "before_relaxation": {"source": "a calculated one from the Materials Project", "space_group": "P-1", "cell": {"a": 6.267, "b": 6.305, "c": 12.566, "alpha": 99.34, "beta": 99.38, "gamma": 99.42}, "sites": [["Lu", "2i", 0.1085, 0.1368, 0.4037], ["Lu", "2i", 0.1876, 0.3922, 0.6815], ["Lu", "2i", 0.1981, 0.3902, 0.181], ["Lu", "2i", 0.3594, 0.6887, 0.9466], ["Zr", "2i", 0.1086, 0.1436, 0.906], ["Zr", "2i", 0.3557, 0.6805, 0.4456], ["Zr", "2i", 0.4933, 0.9944, 0.7486], ["O", "2i", 0.0712, 0.8279, 0.9625], ["O", "2i", 0.0727, 0.419, 0.8412], ["O", "2i", 0.0854, 0.8201, 0.4625], ["O", "2i", 0.0878, 0.4294, 0.3412], ["O", "2i", 0.1781, 0.059, 0.7129], ["O", "2i", 0.1812, 0.0446, 0.204], ["O", "2i", 0.3164, 0.4126, 0.033], ["O", "2i", 0.3248, 0.4254, 0.5359], ["O", "2i", 0.4199, 0.6882, 0.2879], ["O", "2i", 0.4219, 0.6796, 0.7789], ["O", "2i", 0.4296, 0.0823, 0.9084], ["O", "2i", 0.456, 0.0977, 0.4115]]}}, "notes_on_the_results": {"notes": ["Through its 7 O, Lu1 shares edges with 4 Lu and 5 Zr, and corners with 1 Lu and 2 Zr. Through their 7 O, Lu2 to Lu4 each share edges with 5 Lu and 4 Zr, and corners with 1 Lu and 2 Zr. Through its 7 O, Zr1 shares edges with 7 Lu and 2 Zr, and corners with 2 Lu and 1 Zr. Through its 7 O, Zr2 shares edges with 6 Lu and 3 Zr, and corners with 2 Lu and 1 Zr. Through its 6 O, Zr3 shares edges with 4 Lu and 2 Zr, and corners with 4 Lu and 2 Zr (Zr–O–Zr 136 to 137°).", "Another structure of this formula, one built by analogy with a form of Y₄Zr₃O₁₂, in space group P1, lies 1 meV per atom below the crystal, which counts as a tie, and has nearly the same volume.", "No moments survive from a start with parallel spins.", "The band gap is indirect, from a point near k = (0.13, 0.36, −0.39) to a point near k = (0.13, 0.02, 0.29). The least direct gap lies at a point near k = (0.18, 0.05, 0.15). Here k is in the reciprocal axes of the conventional cell."]}, "run_times": {"relaxation_and_ground_state": ["The learned potential PET-MAD, first guess at the structure, which DFT may not use (38 atoms): 13 s on 4 vCPUs (AMD EPYC).", "r²SCAN single point, 2 runs (38 atoms): 17 s (24 k-points, spin-polarised) and 27 s (100 k-points) on 16 vCPUs (AMD EPYC).", "r²SCAN relaxation (38 atoms, 24 k-points, 5 steps): 18 s on 16 vCPUs (AMD EPYC).", "r²SCAN single point with band energies, 3 runs (38 atoms, 24 k-points): from 19 s (bands at 30 k-points) to 41 s (bands at 108 k-points) on 16 vCPUs (AMD EPYC), summing to 93 s.", "Together these used 42 vCPU-minutes."]}}